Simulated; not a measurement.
{"formula": "Zr2Pd2Cu2InGa", "space_group": "P-4m2", "property": "orbital make-up of the electronic states", "method": {"name": "r²SCAN, with Löwdin's projections of the states", "program": "our DFT code", "known_error": "In our tests on 61 crystals, our DFT code and VASP agreed within 0.05 eV on a centre and 1 point on a share nine times in ten, but another choice of orbitals often changes a share by 10 to 60% of itself, and typically moves a centre by 0.1 eV, or by 0.3 for an early metal's d and 0.7 for a metal's p."}, "notes": ["Our DFT code projects the states on free atoms' orbitals, made orthogonal by Löwdin's method, and our own script averages over energy, so counts and shares are approximate.", "A shell's centre is the mean energy of the middle 80% of its filled states, over all its element's atoms, and its marks are the means around their 10% and 90% points. Its count includes its share of the bonds, so a formally empty shell has one too.", "Energies are from the Fermi level, and states are counted down to −12 eV, or −17 for Zr 4d, In 5s, In 5p, Ga 4s and Ga 4p. A shell may have gaps between its marks, so its centre is a mean and needn't be a level. Weight in a distant band can pull a mark far out, and the centre too.", "Densities of states are of both spins, and are converged to about 5%, except beside narrow peaks and in dips. Those at the Fermi level are averaged over about 0.1 eV, so beside a steep edge they take in its tail.", "The rest of the states lies in shells that aren't named, such as most elements' outer s, or in no orbital, as between the atoms. Most metals' empty p shells aren't projected on, so their neighbours' counts and shares take in part of that weight.", "These states are calculated without spin–orbit coupling, which would split In 5p."], "structure": {"cell": {"a": 4.519, "c": 6.425}, "sites": [["Zr", "1a", 0, 0, 0], ["Zr", "1c", 0.5, 0.5, 0.5], ["Pd", "2g", 0, 0.5, 0.2632], ["Cu", "2g", 0, 0.5, 0.7371], ["In", "1b", 0.5, 0.5, 0], ["Ga", "1d", 0, 0, 0.5]], "relaxed_in": "r²SCAN", "starting_structure": "a calculated one from the Open Quantum Materials Database"}, "values": {"filled_shells": {"Zr 4d": {"electrons_per_atom": 3.1, "centre_eV": -2.47, "lower_mark_eV": -5.6, "upper_mark_eV": -0.3}, "Pd 4d": {"electrons_per_atom": 9.2, "centre_eV": -3.65, "lower_mark_eV": -4.9, "upper_mark_eV": -2.1}, "Cu 3d": {"electrons_per_atom": 9.7, "centre_eV": -3.22, "lower_mark_eV": -4.1, "upper_mark_eV": -2.3}, "In 5s": {"electrons_per_atom": 1.1, "centre_eV": -6.46, "lower_mark_eV": -8.0, "upper_mark_eV": -2.1}, "In 5p": {"electrons_per_atom": 2.6, "centre_eV": -2.96, "lower_mark_eV": -5.5, "upper_mark_eV": -0.6}, "Ga 4s": {"electrons_per_atom": 1.2, "centre_eV": -6.97, "lower_mark_eV": -8.5, "upper_mark_eV": -2.2}, "Ga 4p": {"electrons_per_atom": 2.6, "centre_eV": -3.01, "lower_mark_eV": -5.5, "upper_mark_eV": -0.5}}, "states_at_the_fermi_level_per_eV_per_atom": 0.35, "mean_states_per_eV_per_atom_in_ranges_from_the_fermi_level": {"−1.5 to 0 eV": 0.6, "−0.3 to 0 eV": 0.53, "0 to 0.3 eV": 0.25, "0 to 1.5 eV": 0.3}, "shares_at_the_fermi_level_percent": {"Zr 4d": 52, "Pd 4d": 11, "Ga 4p": 10, "Cu 3d": 10, "In 5p": 8, "Ga 4s": 1, "the rest": 8}, "states_at_the_fermi_level_per_eV_per_atom_of_its_element": {"Zr 4d": 0.74, "Pd 4d": 0.16, "Cu 3d": 0.14, "In 5s": 0.013, "In 5p": 0.22, "Ga 4s": 0.014, "Ga 4p": 0.28}}, "ground_state": {"method": "r²SCAN", "program": "our DFT code", "energy_above_hull_meV_per_atom": 43, "magnetic_order": "none"}, "notes_on_the_results": {"notes": ["Within 1.5 eV of the Fermi level the density of states, per eV and atom and averaged over about 0.1 eV, is highest (0.72) at the lower end of that range. Within 1.5 eV of the Fermi level it is lowest (0.17) at +0.35 eV."]}, "run_times": {"this_property": ["Our DFT code, r²SCAN single point with density of states (8 atoms, 384 k-points, 2,250-point k-mesh for the density of states): 25 s on 16 vCPUs (AMD EPYC)."]}}